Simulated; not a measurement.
{"formula": "Cu3Co3Te2O16", "space_group": "P1", "property": "magnetic ground state among collinear orders", "method": {"name": "r²SCAN+U (U = 2.3 eV on Co)", "program": "dft", "known_error": "On oxides and halides with a U in our tests, it told rightly whether a magnet has a net moment or is an antiferromagnet in 158 of 184, missed measured ordered moments by 0.3 μB on average, and gave an order to 10 of 11 that really have none. Its competing phases and elements may have used any of our builds. Put on one zero, their energies agreed within 0.13 meV per atom in nine of ten, but about one magnetic run in fifty ended in another state."}, "notes": ["The moments are spins alone, and a site's is that within a sphere whose radius is about 0.4 of its atom's shortest bond.", "A label such as Cu1 counts that element's sites, in the structure's order.", "The values with spin–orbit coupling rest on a further run, with no atom moved and the spins started along c. All the others leave it out.", "r²SCAN binds monovalent Cu in oxides too weakly against divalent Cu and the metal, by about 0.1 eV for each Cu atom in our test against measurement. So it makes Cu₂O unstable against CuO and Cu, though the real one is stable."], "caution": "Some of these results are doubtful; see the notes after them.", "values": {"magnetic_order": "antiferromagnetic", "kind_of_order_is_decided_in_this_method": true, "net_moment_μB_per_formula_unit": 0.0, "site_moments_μB": {"Cu1": [0.74, -0.74], "Cu2": [0.51, -0.51], "Cu3": [0.97, -0.97], "Co1": [0.15, -0.15], "Co2": [0.07, -0.07], "Co3": [0.1, -0.1], "O1": [0.07, -0.07], "O2": [0.17, -0.17], "O4": [0.19, -0.19], "O5": [0.34, -0.34], "O6": [0.25, -0.25], "O7": [0.09, -0.09], "O8": [0.28, -0.28], "O9": [0.06, -0.06], "O11": [0.21, -0.21], "O12": [0.33, -0.33], "O13": [0.28, -0.28], "O14": [0.19, -0.19], "O15": [0.06, -0.06], "O16": [0.06, -0.06]}, "with_spin_orbit": {"sizes_of_spin_moments_μB": {"Cu": {"from": 0.51, "to": 0.97}, "Co": 0.11, "O": {"from": 0.0, "to": 0.34}}}, "without_it_on_the_same_k_points": {"sizes_of_spin_moments_μB": {"Cu": {"from": 0.51, "to": 0.97}, "Co": 0.11, "O": {"from": 0.0, "to": 0.34}}}, "list_of_orders_from_another_structure_or_filling": [{"order": "spins opposed in none of the Cu2–Cu3 pairs at 2.82 Å, none at 2.86 Å, none of the Cu1–Cu2 pairs at 4.76 Å, half of the Cu1–Cu3 pairs at 4.79 Å and all of the Cu2–Cu3 pairs at 4.95 Å (0.1 μB on Co)", "energy_meV_per_magnetic_atom": -21}, {"order": "spins opposed in all of the Co1–Cu1 pairs at 2.81 Å, all of the Cu2–Cu3 pairs at 2.82 Å, none at 2.86 Å, all of the Cu1–Cu2 pairs at 4.76 Å, half of the Cu1–Cu3 pairs at 4.79 Å and half of the Cu2–Cu3 pairs at 4.95 Å", "energy_meV_per_magnetic_atom": -14.0}, {"order": "spins opposed in none of the Cu2–Cu3 pairs at 2.82 Å, none at 2.86 Å, all of the Cu1–Cu2 pairs at 4.76 Å, all of the Cu1–Cu3 pairs at 4.79 Å and all of the Cu2–Cu3 pairs at 4.95 Å (0.1 μB on Co)", "energy_meV_per_magnetic_atom": -13.2}, {"order": "spins opposed in all of the Cu2–Cu3 pairs at 2.82 Å, all at 2.86 Å, all of the Cu1–Cu2 pairs at 4.76 Å, none of the Cu1–Cu3 pairs at 4.79 Å and all of the Cu2–Cu3 pairs at 4.95 Å (0.1 μB on Co)", "energy_meV_per_magnetic_atom": 0}, {"order": "the ground state's order (spins opposed in all of the Co1–Cu1 pairs at 2.81 Å, none of the Cu2–Cu3 pairs at 2.82 Å, all at 2.86 Å, none of the Cu1–Cu2 pairs at 4.76 Å, all of the Cu1–Cu3 pairs at 4.79 Å and half of the Cu2–Cu3 pairs at 4.95 Å)", "energy_meV_per_magnetic_atom": 198}, {"order": "spins opposed in all of the Co1–Co3 pairs at 2.80 Å, all of the Co1–Cu1 pairs at 2.81 Å, none of the Cu2–Cu3 pairs at 2.82 Å, all at 2.86 Å, none of the Cu1–Cu2 pairs at 4.76 Å, half of the Cu1–Cu3 pairs at 4.79 Å and half of the Cu2–Cu3 pairs at 4.95 Å (2.6 μB on only 2/3 of the Co)", "energy_meV_per_magnetic_atom": 517}]}, "structure": {"cell": {"a": 5.684, "b": 5.711, "c": 8.985, "alpha": 91.24, "beta": 89.73, "gamma": 119.94}, "sites": [["Cu", "1a", 0, 0, 0], ["Cu", "1a", 0.1661, 0.8301, 0.4998], ["Cu", "1a", 0.6598, 0.8286, 0.4973], ["Co", "1a", 0.493, 0.4916, 0.9971], ["Co", "1a", 0.6621, 0.3238, 0.4977], ["Co", "1a", 1.0003, 0.4924, -0.0024], ["Te", "1a", 0.1679, 0.33, 0.7226], ["Te", "1a", 0.4995, 0.0014, 0.22], ["O", "1a", 0.1621, 0.8279, 0.1157], ["O", "1a", 0.1708, 0.3397, 0.0995], ["O", "1a", 0.3153, 0.6266, 0.8752], ["O", "1a", 0.3225, 0.186, 0.8697], ["O", "1a", 0.3412, 0.6992, 0.3644], ["O", "1a", 0.3563, 0.1595, 0.3693], ["O", "1a", 0.5014, 0.495, 0.6173], ["O", "1a", 0.493, 0.0058, 0.6007], ["O", "1a", 0.6635, 0.8243, 0.1183], ["O", "1a", 0.666, 0.3331, 0.1135], ["O", "1a", 0.7971, 0.1528, 0.369], ["O", "1a", 0.8342, 0.65, 0.4014], ["O", "1a", 0.826, 0.6516, 0.9049], ["O", "1a", 0.8662, 0.1848, 0.8704], ["O", "1a", 0.9928, 0.4899, 0.6195], ["O", "1a", 0.997, 0.9911, 0.6183]], "relaxed_in": "r²SCAN+U (U = 2.3 eV on Co)", "starting_structure": "a calculated one from the Materials Project"}, "ground_state": {"method": "r²SCAN+U", "program": "dft", "energy_above_hull_meV_per_atom": 115}, "notes_on_the_results": {"notes": ["By their coarse meshes of k-points, the list's energies can be several meV off.", "The runs in the list of orders had another structure, spin state or filling of the orbitals than the ground state, so their energies don't measure the coupling of its spins.", "One compound that might be among its lowest competing phases, Cu₅Co₁₉O₃₂ (structure by analogy, space group R3m, with 56 atoms in its primitive cell), went uncalculated, so the energy above the hull may be too low.", "Spins are parallel out to 2.81 Å, and opposed in all of the Cu2–Cu3 pairs at 2.87 Å. The spins form (1 −1 2) layers 1.4 to 1.9 Å apart, two up and two down.", "This is the lowest state found from 70 collinear starts. The list's distances and energies, per Cu, are from rougher runs with fewer k-points, on the structure relaxed from parallel spins. With the two compared states relaxed and with the full k-points, this state lies 322 meV per Cu below the state whose large Co spins are parallel. The order that is lowest in the list ends 4.1 meV per Cu above this one. The list leaves out further states, from −12.8 up.", "A run that starts from free atoms' orbitals, with high parallel spins, ends instead in a metal with moments of 2.8 μB. Before DFT's relaxation, which may have begun from a structure that a learned potential had relaxed, that lies 54 meV per atom above the lowest state that a search of the orbitals finds.", "The ground state's band edges weren't searched for again with spin–orbit coupling, so its gap with that may be too wide.", "The crystal has moments on Cu, which has no U, and in our tests on such compounds so narrow a gap in r²SCAN+U was typically a seventh of HSE06's."]}}